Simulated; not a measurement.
{"formula": "Ca2MnRh2", "space_group": "C2/c", "property": "magnetic ground state among collinear orders", "method": {"name": "r²SCAN", "program": "dft", "known_error": "On metals of V to Ni other than oxides and halides in our tests, it told rightly whether a magnet has a net moment or is an antiferromagnet in 82 of 96, made strong magnets' net moments 14% too large on average, and gave moments to 13 of 22 that have no magnetic order. Its competing phases and elements may have used any of our builds. Put on one zero, their energies agreed within 0.13 meV per atom in nine of ten, but about one magnetic run in fifty ended in another state."}, "notes": ["The moments are spins alone, and a site's is that within a sphere whose radius is about 0.4 of its atom's shortest bond.", "Plain r²SCAN's moments in the antiferromagnetic metals that we tested were about right where the measured ones are large, but 1 to 2 μB too high where those are about 2 μB or less. Plain r²SCAN also gives moments, small or large, to many metals that have no magnetic order."], "caution": "Some of these results are doubtful; see the notes after them.", "values": {"magnetic_order": "antiferromagnetic", "kind_of_order_is_decided_in_this_method": true, "net_moment_μB_per_formula_unit": 0.0, "site_moments_μB": {"Ca": [0.05, -0.05], "Mn": [3.8, -3.8]}, "list_of_orders": [{"order": "the ground state's order (spins opposed in all of the Mn–Mn pairs at 4.05 Å, none at 5.66 Å and all at 5.76 Å)", "energy_meV_per_magnetic_atom": -137}, {"order": "spins opposed in all of the Mn–Mn pairs at 4.05 Å, 2/3 at 5.66 Å and half at 5.76 Å", "energy_meV_per_magnetic_atom": -130}, {"order": "spins opposed in all of the Mn–Mn pairs at 4.05 Å, 2/3 at 5.66 Å and none at 5.76 Å", "energy_meV_per_magnetic_atom": -107}, {"order": "spins opposed in half of the Mn–Mn pairs at 4.05 Å, 2/3 at 5.66 Å and none at 5.76 Å", "energy_meV_per_magnetic_atom": -84}, {"order": "parallel spins", "energy_meV_per_magnetic_atom": 0}]}, "structure": {"cell": {"a": 9.851, "b": 5.675, "c": 7.651, "beta": 102.74}, "sites": [["Ca", "8f", 0.1488, 0.1349, 0.1466], ["Mn", "4e", 0, 0.5984, 0.25], ["Rh", "8f", 0.1327, 0.3562, 0.5041]], "relaxed_in": "r²SCAN", "starting_structure": "a calculated one from the Alexandria database"}, "ground_state": {"method": "r²SCAN", "program": "dft", "energy_above_hull_meV_per_atom": 0}, "notes_on_the_results": {"notes": ["By their coarse meshes of k-points, the list's energies can be several meV off.", "Spins are opposed in all of the Mn–Mn pairs at 3.99 Å and in none at 5.68 Å. The spins form alternating (001) layers, 3.7 Å apart.", "This is the lowest state found from ten collinear starts. The list's distances and energies, per Mn, are from rougher runs with fewer k-points, on the structure relaxed from parallel spins. With the two compared states relaxed and with the full k-points, this state lies 149 meV per Mn below parallel spins. The list leaves out further states, from −60 up."]}}